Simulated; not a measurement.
{"material": "amorphous SiO₂/largely crystalline HfO₂ with an oxide layer of 50% W and 50% Yb, at 10.9×10¹⁴ cations/cm²", "family": "thinner and thicker dipole layers between amorphous silica and largely crystalline hafnia", "design": {"dopant": "Yb", "codopant": "W", "share": 50, "cations": 12}, "added_cations_1e14_per_cm2": {"W": 5.44, "Yb": 5.44}, "method": "Learned potentials made this structure. NEP89 quenched the two films, and PET-MAD relaxed them, and then, with every mass set to 25 u, melted the middle of the stack at 5000 K, held it at 3200 K for 4.5 ps, cooled it to 1400 K in 9 ps and then to 100 K, and relaxed it. r²SCAN in VASP at 420 eV (PAW, Γ point, dipole correction) then relaxed it for up to 12 steps, towards 0.12 eV/Å. Atoms tagged 0 stayed where the potentials put them, and those tagged 2 moved as one body. A threshold shift is the vacuum step of a blank, which is the same stack with a layer of HfO₂, less this stack's. The learned potential is poor for open 4f shells, so it melted Lu in place of Yb, and only the DFT relaxation tells the two apart. There Yb is trivalent, with its 4f electrons held in the core, so their levels are left out of the gap. Our DFT code has no PAW file of Eu, Gd or Yb with 4f in the core, so VASP calculated these cells. The undoped ones are our DFT code's. The blank's layer has as many cations as this one. What HSE06 adds to the blank is taken from a blank with eight. No cell was tested for whether bonds still join the silica to the hafnia.", "check_against_measurements": "At this dose the method failed its check. With La, Al and Y, mean shifts from the blank were 0.37 V off, where predicting no shift gives 0.29, though the three came out in the measured order. From the stack with no layer, which wasn't the check's zero, they were 0.20 V off. The measured values were interpolated or scaled from other doses, and the other elements and quantities are unchecked at this one. No measured shift was compared for W. No measured shift was compared for Yb.", "limits": "There is no silicon channel, gate metal or fixed charge, and the layer was put at the interface by hand. The potentials have no explicit long-range electrostatics. PET-MAD's energies favour large dipoles more than r²SCAN's do, so it probably exaggerates differences between layers. The slab's free faces can set its gap. The melt's height is fixed by an assumed volume for each oxide, which the added thickness mostly repeats.", "note": "This is one small glass. Its step scatters from glass to glass by 0.6 to 1.2 V, depending on the layer, so only the mean of many is a prediction. A state's shares are of its weight inside VASP's PAW spheres, and another division would give other shares.", "zero_of_the_shifts": "The blank only adds HfO₂ to HfO₂, which should shift nothing, yet its vacuum step lies 0.41 ± 0.05 V from that of the stack with no layer, for an unknown cause. So the zero of these shifts is unsure by about that much, and those from the blank were mostly more negative than the measured ones. This layer's mean shift is negative from the blank and positive from the stack with no layer, so the calculation doesn't show which way it moves a threshold.", "threshold_shift_of_all_cells_V": {"mean": -0.281, "standard_error": 0.092, "cells": 128, "mean_from_the_stack_with_no_layer": 0.129}, "r2SCAN": {"vacuum_step_hafnia_less_silica_eV": -1.484, "slab_gap_eV": 3.092, "highest_filled_state_shares": {"Si": 0.01, "O": 0.94, "Hf": 0.0, "W": 0.0, "Yb": 0.05}, "lowest_empty_state_shares": {"Si": 0.0, "O": 0.21, "Hf": 0.03, "W": 0.73, "Yb": 0.04}, "threshold_shift_V": -0.314, "largest_force_left_eV_per_angstrom": 0.363, "dopants": {"W": {"effective_coordination_number": 4.56, "oxygen_bond_angstrom": 1.853, "share_of_its_oxygens_on_Si": 0.04, "share_of_its_oxygens_on_Hf": 0.33}, "Yb": {"effective_coordination_number": 5.09, "oxygen_bond_angstrom": 2.212, "share_of_its_oxygens_on_Si": 0.12, "share_of_its_oxygens_on_Hf": 0.12}}, "Si_O_Si_bridges": 46, "oxygens_on_one_Si": 4, "O_O_bonds": 0}, "structure_from_the_learned_potentials": {"cell_angstrom": [10.5, 10.5, 32.0], "elements": "Si O Si O O O O Si Si Si O Si Si O O O O O Si O O O Si Si O O Si O O Si Si O Si O O O O O Si O O Si O O O O O Si Si O O O O Si Si O O O O O O Si Si O O O O Si O Si O O O Hf Hf O Hf Hf O Hf Hf O O O O O O O O O Hf Hf Hf O O O O O O O Hf Hf Hf Hf O O O O Hf O O O Hf O O Hf O O O O O Hf O O O O O Hf O O O O Hf O Hf Hf Hf Hf O O O O O Hf O W O O O O W O O W O O O O O W Yb Yb Yb O Yb Yb O O Yb O W O O O O O O W O O O O O", "tags": "111110010000110110011101010101100001001110000101001011000001110010111011222111211211211111222111121211121212111112122212112122121112111112111221111111111111111111111111111111111111111", "positions_angstrom": [[6.362, 6.647, 9.742], [8.003, 9.474, 12.136], [1.541, 4.404, 10.605], [1.579, 2.489, 14.285], [7.248, 0.298, 9.896], [4.228, 0.771, 6.044], [3.615, 0.023, 8.398], [0.178, 6.866, 10.146], [8.544, 1.323, 6.16], [1.654, 8.799, 6.664], [7.317, 7.693, 6.141], [6.32, 3.353, 6.196], [8.404, 2.843, 11.134], [7.317, 3.088, 9.944], [10.498, 6.438, 8.585], [0.703, 1.039, 12.271], [0.266, 5.387, 10.835], [3.289, 8.769, 6.495], [4.272, 9.977, 7.013], [6.937, 7.966, 10.43], [10.427, 0.817, 16.227], [6.345, 5.241, 13.585], [1.027, 1.058, 5.875], [5.843, 2.97, 9.225], [3.034, 5.487, 8.061], [4.875, 1.959, 10.056], [7.544, 6.204, 6.784], [9.506, 7.886, 10.492], [8.376, 9.32, 8.024], [4.823, 1.844, 11.691], [6.514, 4.547, 12.18], [3.107, 3.1, 7.17], [0.102, 6.146, 7.005], [7.594, 2.522, 5.611], [7.888, 10.376, 5.744], [9.899, 2.603, 10.551], [9.104, 5.886, 6.476], [1.35, 9.315, 8.206], [1.869, 2.123, 12.784], [9.805, 0.11, 9.95], [1.502, 7.586, 10.898], [2.081, 4.222, 7.705], [1.308, 1.248, 7.481], [0.946, 4.78, 6.698], [2.177, 1.953, 5.097], [1.632, 3.401, 11.82], [8.712, 1.345, 7.804], [7.228, 0.253, 11.54], [7.343, 9.203, 6.744], [6.665, 4.953, 6.203], [6.394, 5.51, 10.903], [1.139, 9.95, 5.617], [5.719, 0.527, 12.059], [3.939, 5.513, 9.375], [8.544, 0.18, 8.928], [5.803, 9.532, 7.136], [6.145, 2.661, 7.674], [0.892, 7.412, 6.356], [7.179, 6.339, 8.362], [8.134, 4.061, 12.19], [1.462, 3.734, 9.127], [0.244, 1.184, 10.719], [2.012, 0.276, 8.592], [4.918, 3.121, 5.359], [2.955, 5.255, 10.645], [10.025, 1.533, 5.515], [1.688, 0.966, 9.992], [8.198, 7.999, 11.464], [5.021, 4.343, 9.175], [3.613, 2.255, 5.87], [4.778, 6.886, 9.437], [5.531, 3.244, 12.162], [2.124, 9.72, 25.054], [9.13, 8.048, 26.184], [0.391, 5.612, 24.576], [9.888, 7.618, 20.761], [9.131, 2.725, 23.962], [9.205, 2.576, 19.94], [9.139, 4.622, 25.082], [3.722, 5.821, 20.465], [5.614, 8.003, 22.426], [7.38, 6.803, 26.312], [7.389, 6.412, 22.423], [7.419, 1.167, 23.775], [5.628, 1.656, 25.759], [0.482, 1.381, 20.028], [3.933, 9.024, 22.921], [5.4, 7.148, 20.52], [2.231, 4.596, 21.18], [5.743, 1.92, 22.002], [3.871, 0.32, 25.591], [7.372, 0.32, 25.603], [5.627, 8.056, 26.178], [2.174, 9.954, 21.409], [3.9, 3.7, 23.577], [8.439, 9.816, 15.613], [2.074, 1.972, 22.072], [3.882, 9.242, 26.894], [7.437, 1.208, 19.906], [9.13, 1.652, 25.775], [0.406, 0.4, 21.881], [2.039, 2.784, 20.26], [3.92, 0.426, 21.83], [3.89, 5.615, 24.575], [0.27, 3.886, 19.87], [2.129, 1.656, 25.757], [5.631, 9.917, 21.373], [2.119, 7.149, 24.378], [7.087, 5.704, 20.444], [3.908, 1.162, 23.744], [8.964, 5.683, 19.534], [4.479, 4.518, 16.075], [2.135, 2.768, 24.014], [5.641, 4.629, 25.071], [7.572, 3.734, 20.302], [0.369, 0.318, 25.602], [5.621, 7.148, 24.372], [3.88, 6.801, 26.315], [5.279, 4.488, 20.691], [0.376, 9.238, 26.903], [3.245, 6.629, 18.501], [7.39, 0.366, 21.861], [7.37, 9.241, 26.903], [0.174, 6.215, 22.62], [2.14, 4.626, 25.073], [0.381, 6.797, 26.321], [7.388, 3.737, 23.54], [7.395, 5.612, 24.574], [0.383, 3.693, 23.586], [9.424, 4.262, 15.657], [9.154, 7.648, 14.871], [5.629, 9.721, 25.042], [5.821, 2.598, 20.095], [0.422, 9.0, 22.977], [0.491, 5.78, 20.657], [9.155, 8.099, 22.563], [5.649, 2.747, 23.982], [2.126, 8.052, 26.183], [3.959, 6.405, 22.57], [7.356, 8.989, 22.895], [0.351, 1.157, 23.785], [9.133, 7.145, 24.376], [9.124, 9.716, 25.057], [2.199, 8.109, 22.528], [3.637, 7.042, 13.112], [2.041, 6.658, 17.115], [5.534, 7.511, 16.759], [7.143, 9.15, 17.507], [7.625, 7.908, 19.679], [6.428, 5.899, 18.515], [3.967, 3.443, 17.371], [3.393, 1.637, 12.406], [4.76, 9.038, 18.889], [9.455, 7.784, 18.918], [2.106, 7.104, 20.833], [8.323, 6.836, 12.489], [8.794, 7.109, 17.358], [1.45, 8.908, 13.574], [1.015, 8.092, 16.593], [1.942, 7.412, 12.739], [8.688, 0.513, 17.398], [8.683, 5.594, 14.099], [8.282, 4.941, 17.364], [9.16, 2.0, 21.967], [0.541, 2.878, 16.015], [0.072, 9.389, 15.216], [3.294, 4.094, 18.937], [7.313, 6.097, 15.721], [5.098, 6.409, 14.859], [5.47, 2.636, 17.971], [7.58, 8.124, 15.774], [9.725, 9.496, 18.54], [3.867, 1.72, 20.152], [2.701, 2.332, 16.887], [0.581, 6.833, 18.763], [3.141, 6.817, 15.751], [6.377, 8.265, 14.512], [5.986, 7.924, 18.469], [9.156, 9.968, 21.475], [0.918, 6.206, 13.442], [8.909, 2.64, 17.938], [1.463, 4.978, 16.879], [8.107, 1.526, 12.019]]}, "structure_after_r2SCAN": {"cell_angstrom": [10.5, 10.5, 32.0], "elements": "Si O Si O O O O Si Si Si O Si Si O O O O O Si O O O Si Si O O Si O O Si Si O Si O O O O O Si O O Si O O O O O Si Si O O O O Si Si O O O O O O Si Si O O O O Si O Si O O O Hf Hf O Hf Hf O Hf Hf O O O O O O O O O Hf Hf Hf O O O O O O O Hf Hf Hf Hf O O O O Hf O O O Hf O O Hf O O O O O Hf O O O O O Hf O O O O Hf O Hf Hf Hf Hf O O O O O Hf O W O O O O W O O W O O O O O W Yb Yb Yb O Yb Yb O O Yb O W O O O O O O W O O O O O", "tags": "111110010000110110011101010101100001001110000101001011000001110010111011222111211211211111222111121211121212111112122212112122121112111112111221111111111111111111111111111111111111111", "positions_angstrom": [[6.379, 6.664, 9.75], [8.031, 9.523, 12.113], [1.558, 4.427, 10.603], [1.639, 2.537, 14.307], [7.248, 0.323, 9.894], [4.228, 0.771, 6.044], [3.615, 0.023, 8.398], [0.196, 6.889, 10.14], [8.544, 1.323, 6.16], [1.654, 8.799, 6.664], [7.317, 7.693, 6.141], [6.32, 3.353, 6.196], [8.438, 2.901, 11.131], [7.36, 3.13, 9.93], [10.498, 6.438, 8.585], [0.739, 1.086, 12.284], [0.288, 5.415, 10.838], [3.289, 8.769, 6.495], [4.272, 9.977, 7.013], [6.961, 7.986, 10.433], [10.592, 0.981, 16.324], [6.395, 5.324, 13.624], [1.027, 1.058, 5.875], [5.879, 3.003, 9.228], [3.034, 5.487, 8.061], [4.916, 2.009, 10.085], [7.544, 6.204, 6.784], [9.527, 7.908, 10.49], [8.376, 9.32, 8.024], [4.871, 1.911, 11.721], [6.578, 4.615, 12.233], [3.107, 3.1, 7.17], [0.102, 6.146, 7.005], [7.594, 2.522, 5.611], [7.888, 10.376, 5.744], [9.937, 2.639, 10.562], [9.104, 5.886, 6.476], [1.35, 9.315, 8.206], [1.902, 2.174, 12.794], [9.802, 0.141, 9.959], [1.522, 7.609, 10.908], [2.081, 4.222, 7.705], [1.308, 1.248, 7.481], [0.946, 4.78, 6.698], [2.177, 1.953, 5.097], [1.643, 3.453, 11.842], [8.712, 1.345, 7.804], [7.249, 0.302, 11.539], [7.343, 9.203, 6.744], [6.665, 4.953, 6.203], [6.435, 5.54, 10.921], [1.139, 9.95, 5.617], [5.753, 0.583, 12.093], [3.958, 5.532, 9.364], [8.544, 0.18, 8.928], [5.803, 9.532, 7.136], [6.145, 2.661, 7.674], [0.892, 7.412, 6.356], [7.179, 6.339, 8.362], [8.193, 4.117, 12.197], [1.467, 3.74, 9.132], [0.257, 1.208, 10.727], [2.012, 0.276, 8.592], [4.918, 3.121, 5.359], [2.975, 5.27, 10.633], [10.025, 1.533, 5.515], [1.693, 0.972, 9.992], [8.222, 8.042, 11.464], [5.057, 4.378, 9.172], [3.613, 2.255, 5.87], [4.795, 6.907, 9.438], [5.601, 3.297, 12.196], [2.402, 9.925, 25.098], [9.408, 8.253, 26.228], [0.668, 5.817, 24.62], [10.176, 7.85, 20.819], [9.411, 2.933, 24.027], [9.468, 2.771, 20.02], [9.417, 4.827, 25.126], [3.987, 6.04, 20.534], [5.888, 8.226, 22.492], [7.658, 7.008, 26.356], [7.658, 6.617, 22.48], [7.691, 1.378, 23.84], [5.906, 1.861, 25.803], [0.754, 1.597, 20.113], [4.218, 9.243, 22.99], [5.665, 7.365, 20.588], [2.499, 4.82, 21.227], [6.021, 2.133, 22.077], [4.149, 0.526, 25.635], [7.65, 0.525, 25.647], [5.905, 8.262, 26.222], [2.455, 10.182, 21.501], [4.179, 3.908, 23.648], [8.614, 10.014, 15.644], [2.33, 2.195, 22.148], [4.16, 9.448, 26.938], [7.699, 1.428, 20.003], [9.408, 1.857, 25.819], [0.682, 0.614, 21.954], [2.292, 3.0, 20.35], [4.202, 0.639, 21.894], [4.168, 5.82, 24.619], [0.506, 4.096, 20.008], [2.407, 1.861, 25.801], [5.904, 10.135, 21.447], [2.397, 7.354, 24.422], [7.349, 5.906, 20.518], [4.182, 1.375, 23.803], [9.221, 5.918, 19.608], [4.716, 4.764, 16.196], [2.414, 2.978, 24.079], [5.918, 4.834, 25.116], [7.846, 3.953, 20.337], [0.647, 0.523, 25.646], [5.899, 7.354, 24.416], [4.158, 7.006, 26.359], [5.55, 4.708, 20.767], [0.654, 9.443, 26.947], [3.514, 6.84, 18.605], [7.663, 0.576, 21.936], [7.648, 9.446, 26.947], [0.426, 6.411, 22.68], [2.417, 4.831, 25.117], [0.658, 7.002, 26.365], [7.665, 3.941, 23.612], [7.673, 5.818, 24.618], [0.661, 3.897, 23.663], [9.663, 4.464, 15.741], [9.351, 7.829, 14.932], [5.907, 9.926, 25.086], [6.091, 2.83, 20.183], [0.699, 9.207, 23.032], [0.761, 5.992, 20.734], [9.435, 8.316, 22.618], [5.927, 2.958, 24.048], [2.404, 8.257, 26.227], [4.236, 6.624, 22.63], [7.63, 9.197, 22.956], [0.624, 1.366, 23.847], [9.411, 7.35, 24.42], [9.402, 9.921, 25.101], [2.483, 8.34, 22.592], [3.608, 7.016, 13.171], [2.303, 6.894, 17.197], [5.889, 7.704, 16.802], [7.376, 9.378, 17.586], [7.877, 8.126, 19.768], [6.67, 6.096, 18.603], [4.2, 3.637, 17.457], [3.429, 1.708, 12.415], [4.98, 9.239, 18.923], [9.717, 7.956, 18.973], [2.372, 7.314, 20.921], [8.362, 6.911, 12.528], [8.97, 7.304, 17.426], [1.511, 8.965, 13.58], [1.212, 8.289, 16.657], [1.932, 7.432, 12.764], [8.871, 0.696, 17.453], [8.981, 5.782, 14.118], [8.458, 5.138, 17.382], [9.427, 2.213, 22.043], [0.748, 3.013, 16.107], [0.248, 9.573, 15.277], [3.538, 4.306, 19.017], [7.539, 6.264, 15.702], [5.321, 6.579, 14.915], [5.734, 2.855, 18.069], [7.745, 8.314, 15.831], [9.94, 9.684, 18.593], [4.133, 1.956, 20.254], [2.912, 2.53, 16.965], [0.847, 6.999, 18.821], [3.444, 7.144, 15.87], [6.568, 8.467, 14.526], [6.246, 8.131, 18.569], [9.428, 10.189, 21.569], [0.838, 6.261, 13.486], [9.189, 2.822, 18.018], [1.767, 5.203, 16.896], [8.136, 1.574, 12.004]]}, "run_times": ["melt and quench of 2 cells with the learned potential PET-MAD, 64 runs (183 atoms): 2,363 to 5,221 s each on 4 vCPUs (AMD EPYC, Intel Xeon).", "r²SCAN relaxation in VASP, 128 runs (183 atoms): 1,918 to 6,652 s each on 16 vCPUs (AMD EPYC, Intel Xeon).", "HSE06 single point in VASP, 4 runs (183 atoms): 1,917 to 3,871 s each on 16 vCPUs (AMD EPYC)."]}